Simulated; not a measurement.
{"material": "amorphous SiO₂/largely crystalline HfO₂ with an oxide layer of 75% Ta and 25% Be", "family": "dipole layers between amorphous silica and largely crystalline hafnia", "design": {"dopant": "Ta", "codopant": "Be", "share": 25}, "added_cations_1e14_per_cm2": {"Be": 1.81, "Ta": 5.44}, "method": "Learned potentials made this structure. NEP89 quenched the two films, and PET-MAD relaxed them, and then, with every mass set to 25 u, melted the middle of the stack at 5000 K, held it at 3200 K for 4.5 ps, cooled it to 1400 K in 9 ps and then to 100 K, and relaxed it. r²SCAN at 500 eV (PAW, Γ point, dipole correction) then relaxed it for up to 12 steps, towards 0.12 eV/Å. Atoms tagged 0 stayed where the potentials put them, and those tagged 2 moved as one body. The undoped stacks' and crystalline oxides' values were calculated beforehand in the DFT code, with the same PAW files. A threshold shift is the vacuum step of a blank, which is the same stack with a layer of HfO₂, less this stack's.", "check_against_measurements": "This method missed its check: for six elements, differences between mean shifts were 0.32 V off, where 0.25 was allowed and predicting no change gives 0.44. That supports a large change's direction, and not its size. The other quantities are unchecked. No measured shift was compared for Be.", "limits": "There is no silicon channel, gate metal or fixed charge, and the layer was put at the interface by hand. The potentials have no explicit long-range electrostatics. PET-MAD's energies favour large dipoles more than r²SCAN's do, so it probably exaggerates differences between layers. The slab's free faces can set its gap. The melt's height is fixed by an assumed volume for each oxide, which the added thickness mostly repeats.", "note": "This is one small glass. Its step scatters from glass to glass by 0.6 to 1.2 V, depending on the layer, so only the mean of many is a prediction. A state's shares are as the DFT code divides it among the atoms, and another division would give other shares.", "zero_of_the_shifts": "The blank only adds HfO₂ to HfO₂, which should shift nothing, yet its vacuum step lies 0.26 ± 0.05 V from that of the stack with no layer, for an unknown cause. So the zero of these shifts is unsure by about that much, and those from the blank were mostly more negative than the measured ones. This layer's mean shift is negative from the blank and positive from the stack with no layer, so the calculation doesn't show which way it moves a threshold.", "threshold_shift_of_all_cells_V": {"mean": -0.051, "standard_error": 0.069, "cells": 128, "mean_from_the_stack_with_no_layer": 0.214}, "r2SCAN": {"vacuum_step_hafnia_less_silica_eV": -0.909, "slab_gap_eV": 3.962, "highest_filled_state_shares": {"O": 0.96, "Si": 0.0, "Hf": 0.04, "Ta": 0.0, "Be": 0.0}, "lowest_empty_state_shares": {"O": 0.34, "Si": 0.02, "Hf": 0.03, "Ta": 0.62, "Be": 0.0}, "threshold_shift_V": -0.768, "largest_force_left_eV_per_angstrom": 0.043, "dopants": {"Be": {"effective_coordination_number": 3.27, "oxygen_bond_angstrom": 1.598, "share_of_its_oxygens_on_Si": 0.14, "share_of_its_oxygens_on_Hf": 0.43}, "Ta": {"effective_coordination_number": 4.59, "oxygen_bond_angstrom": 1.91, "share_of_its_oxygens_on_Si": 0.28, "share_of_its_oxygens_on_Hf": 0.48}}, "Si_O_Si_bridges": 42, "oxygens_on_one_Si": 13, "O_O_bonds": 0}, "structure_from_the_learned_potentials": {"cell_angstrom": [10.5, 10.5, 29.0], "elements": "O O O O Si O O Si Si Si O O Si O O O O Si Si O O O O O Si Si O Si O O O O O Si Si Si O Si Si Si Si O O O O O O Si O O O O O O O O O O Si Si Si O O Si O O Si O O O Si O O O Hf O O Hf O O O Hf O O Hf O Hf Hf O O O O Hf Hf Hf O O O Hf Hf O O O O O O O Hf Hf Hf Hf O O Hf Hf O O O O Hf O O Hf Hf O Hf O Hf O O O Hf O O O O O O Hf O O O O O O O O O O O O Ta O Ta O O O Ta Ta O O Ta Be O Ta O Be O O", "tags": "0100101111100111011011101001101010000000011100100110101000010000011011102121121212222122211211122112222222111111122211111211211212121212222212111111111111111111111111111", "positions_angstrom": [[6.782, 2.084, 7.403], [8.818, 8.723, 10.624], [2.41, 1.189, 8.2], [6.141, 0.869, 5.163], [2.912, 6.324, 11.066], [6.708, 7.78, 6.432], [7.955, 7.727, 12.862], [10.441, 0.635, 11.351], [0.206, 5.285, 9.683], [9.134, 8.657, 12.237], [4.545, 4.212, 14.27], [4.824, 8.987, 5.284], [7.979, 6.825, 6.85], [5.951, 0.407, 13.044], [3.356, 5.52, 12.393], [9.802, 6.496, 10.204], [10.348, 5.186, 8.085], [2.313, 0.468, 9.614], [8.534, 7.365, 9.783], [9.706, 1.882, 7.806], [0.954, 1.123, 10.134], [8.317, 5.104, 12.441], [10.132, 3.941, 10.386], [5.014, 4.557, 7.6], [3.676, 2.534, 11.065], [10.426, 5.354, 6.47], [1.465, 5.712, 6.018], [9.144, 2.907, 17.166], [2.17, 9.387, 9.231], [2.702, 5.34, 8.296], [1.609, 5.59, 10.444], [10.083, 3.88, 5.913], [9.078, 1.278, 17.12], [9.359, 0.531, 8.64], [7.016, 2.098, 5.79], [4.957, 0.007, 5.892], [5.346, 5.989, 5.342], [6.513, 0.741, 8.26], [1.21, 9.049, 7.924], [5.143, 7.518, 5.951], [9.977, 2.309, 6.259], [7.251, 6.658, 10.541], [2.515, 7.832, 11.56], [2.195, 2.081, 15.237], [9.336, 6.486, 5.974], [7.905, 10.429, 8.279], [3.534, 0.994, 10.536], [2.366, 6.455, 7.169], [0.948, 1.643, 5.924], [5.08, 9.368, 15.387], [6.182, 0.894, 9.863], [7.331, 5.355, 7.039], [4.219, 6.133, 10.029], [8.602, 1.874, 5.45], [3.837, 3.55, 9.805], [1.222, 7.476, 7.714], [6.362, 3.542, 5.39], [3.753, 7.246, 6.815], [2.174, 0.802, 6.604], [7.309, 6.385, 12.171], [5.979, 4.816, 6.32], [10.334, 9.829, 8.199], [5.356, 10.391, 7.489], [4.13, 4.898, 8.917], [1.809, 9.721, 6.576], [7.85, 9.6, 19.322], [4.487, 5.646, 13.541], [3.577, 0.885, 5.784], [9.156, 0.785, 10.272], [5.888, 6.054, 12.814], [1.533, 8.686, 12.566], [8.545, 7.534, 8.17], [7.708, 5.591, 22.01], [5.748, 4.173, 19.971], [2.456, 6.71, 22.307], [2.545, 6.766, 20.144], [2.298, 7.906, 17.109], [9.458, 1.459, 22.308], [4.979, 7.072, 17.881], [7.706, 8.117, 21.818], [3.757, 9.55, 19.194], [4.206, 4.126, 23.407], [4.198, 2.87, 21.824], [5.957, 8.083, 23.77], [2.456, 1.461, 22.308], [0.061, 7.981, 12.613], [5.959, 6.709, 22.302], [4.206, 9.376, 23.405], [2.459, 5.276, 23.837], [2.585, 1.794, 20.217], [0.366, 9.543, 16.594], [0.704, 8.117, 21.82], [4.6, 0.685, 18.118], [1.836, 9.455, 18.419], [3.894, 3.384, 19.816], [5.96, 5.275, 23.83], [0.705, 2.867, 21.826], [6.057, 7.151, 20.267], [3.386, 8.327, 15.503], [5.958, 1.459, 22.306], [9.458, 2.832, 23.778], [2.454, 8.083, 23.776], [5.957, 0.023, 23.833], [2.458, 0.025, 23.834], [4.206, 0.344, 22.014], [7.706, 2.867, 21.822], [7.299, 5.801, 18.473], [7.846, 7.671, 19.355], [7.733, 4.438, 19.835], [0.665, 2.52, 19.654], [4.261, 7.641, 19.587], [9.143, 3.94, 15.957], [2.851, 0.064, 16.943], [0.707, 9.372, 23.405], [7.708, 9.371, 23.403], [9.458, 0.022, 23.835], [0.326, 2.986, 17.491], [8.638, 7.784, 17.415], [0.468, 8.03, 18.885], [0.827, 1.007, 16.478], [9.271, 6.573, 20.219], [7.708, 0.342, 22.016], [7.76, 0.934, 18.84], [0.524, 4.814, 15.919], [9.456, 8.08, 23.773], [0.69, 5.881, 19.624], [2.073, 4.252, 19.59], [7.709, 4.125, 23.403], [5.831, 1.29, 19.7], [9.456, 5.274, 23.832], [0.907, 0.719, 18.555], [0.708, 4.124, 23.409], [3.96, 2.585, 17.931], [5.956, 2.834, 23.774], [4.077, 6.738, 14.644], [0.708, 0.34, 22.015], [0.709, 5.589, 22.016], [2.456, 2.834, 23.78], [9.459, 6.708, 22.303], [4.198, 8.119, 21.82], [9.364, 1.546, 20.13], [4.206, 5.593, 22.015], [5.053, 1.91, 15.505], [0.291, 5.806, 17.701], [2.22, 8.861, 14.016], [7.898, 0.252, 14.877], [7.468, 3.097, 10.643], [0.645, 4.09, 13.944], [5.101, 2.655, 11.853], [0.162, 6.69, 15.378], [1.189, 10.191, 12.014], [6.082, 0.387, 15.034], [7.969, 3.121, 18.303], [10.403, 7.705, 16.97], [9.252, 10.267, 12.576], [8.019, 2.055, 12.864], [2.504, 4.511, 16.231], [8.873, 3.466, 11.715], [1.276, 2.434, 13.625], [6.325, 0.436, 17.227], [2.548, 2.719, 12.216], [4.148, 3.608, 16.04], [8.976, 0.782, 13.896], [9.913, 4.208, 19.832], [6.544, 1.53, 11.631], [10.389, 2.075, 12.191], [5.903, 5.849, 17.706], [10.411, 1.256, 14.577], [5.354, 4.656, 16.886]]}, "structure_after_r2SCAN": {"cell_angstrom": [10.5, 10.5, 29.0], "elements": "O O O O Si O O Si Si Si O O Si O O O O Si Si O O O O O Si Si O Si O O O O O Si Si Si O Si Si Si Si O O O O O O Si O O O O O O O O O O Si Si Si O O Si O O Si O O O Si O O O Hf O O Hf O O O Hf O O Hf O Hf Hf O O O O Hf Hf Hf O O O Hf Hf O O O O O O O Hf Hf Hf Hf O O Hf Hf O O O O Hf O O Hf Hf O Hf O Hf O O O Hf O O O O O O Hf O O O O O O O O O O O O Ta O Ta O O O Ta Ta O O Ta Be O Ta O Be O O", "tags": "0100101111100111011011101001101010000000011100100110101000010000011011102121121212222122211211122112222222111111122211111211211212121212222212111111111111111111111111111", "positions_angstrom": [[6.782, 2.084, 7.403], [8.882, 8.756, 10.6], [2.41, 1.189, 8.2], [6.141, 0.869, 5.163], [2.958, 6.375, 11.043], [6.708, 7.78, 6.432], [8.05, 7.78, 12.864], [10.451, 0.631, 11.329], [0.25, 5.317, 9.678], [9.221, 8.684, 12.206], [4.666, 4.219, 14.122], [4.824, 8.987, 5.284], [7.979, 6.825, 6.85], [6.137, 0.338, 12.928], [3.406, 5.576, 12.362], [9.882, 6.559, 10.175], [10.348, 5.186, 8.085], [2.335, 0.437, 9.597], [8.585, 7.389, 9.777], [9.706, 1.882, 7.806], [0.925, 1.022, 10.061], [8.406, 5.174, 12.5], [10.189, 3.99, 10.403], [5.014, 4.557, 7.6], [3.803, 2.488, 11.008], [10.426, 5.354, 6.47], [1.465, 5.712, 6.018], [9.261, 2.834, 16.966], [2.201, 9.361, 9.206], [2.702, 5.34, 8.296], [1.652, 5.635, 10.439], [10.083, 3.88, 5.913], [9.19, 1.208, 16.974], [9.359, 0.531, 8.64], [7.016, 2.098, 5.79], [4.957, 0.007, 5.892], [5.346, 5.989, 5.342], [6.513, 0.741, 8.26], [1.21, 9.049, 7.924], [5.143, 7.518, 5.951], [9.977, 2.309, 6.259], [7.33, 6.679, 10.558], [2.592, 7.896, 11.519], [2.349, 1.98, 15.085], [9.336, 6.486, 5.974], [7.905, 10.429, 8.279], [3.571, 0.957, 10.49], [2.366, 6.455, 7.169], [0.948, 1.643, 5.924], [5.267, 9.287, 15.223], [6.2, 0.924, 9.843], [7.331, 5.355, 7.039], [4.246, 6.153, 9.991], [8.602, 1.874, 5.45], [3.912, 3.532, 9.775], [1.222, 7.476, 7.714], [6.362, 3.542, 5.39], [3.753, 7.246, 6.815], [2.174, 0.802, 6.604], [7.394, 6.436, 12.188], [5.979, 4.816, 6.32], [10.334, 9.829, 8.199], [5.356, 10.391, 7.489], [4.13, 4.898, 8.917], [1.809, 9.721, 6.576], [7.962, 9.556, 19.044], [4.557, 5.692, 13.487], [3.577, 0.885, 5.784], [9.13, 0.825, 10.269], [5.954, 6.138, 12.786], [1.636, 8.751, 12.548], [8.545, 7.534, 8.17], [7.866, 5.54, 21.749], [5.9, 4.178, 19.737], [2.614, 6.659, 22.046], [2.669, 6.748, 19.881], [2.377, 7.795, 17.019], [9.616, 1.407, 22.047], [5.142, 7.126, 17.593], [7.863, 8.066, 21.557], [3.845, 9.461, 19.063], [4.364, 4.075, 23.146], [4.356, 2.818, 21.563], [6.114, 8.031, 23.509], [2.613, 1.41, 22.047], [0.161, 8.046, 12.572], [6.116, 6.657, 22.041], [4.363, 9.324, 23.144], [2.616, 5.225, 23.576], [2.783, 1.733, 19.946], [0.515, 9.47, 16.417], [0.861, 8.065, 21.56], [4.682, 0.62, 18.071], [1.911, 9.334, 18.302], [4.067, 3.379, 19.582], [6.117, 5.223, 23.569], [0.862, 2.816, 21.565], [6.219, 7.103, 20.001], [3.518, 8.361, 15.477], [6.115, 1.408, 22.046], [9.615, 2.78, 23.517], [2.612, 8.032, 23.515], [6.114, -0.028, 23.572], [2.615, -0.026, 23.573], [4.364, 0.293, 21.754], [7.864, 2.815, 21.562], [7.424, 5.776, 18.186], [8.003, 7.627, 19.062], [7.896, 4.462, 19.595], [0.831, 2.467, 19.415], [4.412, 7.568, 19.342], [9.255, 3.862, 15.75], [3.015, -0.112, 16.782], [0.864, 9.321, 23.144], [7.865, 9.32, 23.142], [9.615, -0.03, 23.574], [0.448, 2.912, 17.275], [8.738, 7.74, 17.107], [0.467, 7.974, 18.689], [0.982, 0.918, 16.308], [9.357, 6.454, 19.956], [7.865, 0.291, 21.755], [7.9, 0.912, 18.687], [0.631, 4.75, 15.714], [9.613, 8.029, 23.512], [0.824, 5.819, 19.384], [2.233, 4.222, 19.35], [7.866, 4.074, 23.142], [5.966, 1.256, 19.592], [9.613, 5.223, 23.571], [1.076, 0.655, 18.358], [0.865, 4.072, 23.149], [4.102, 2.505, 17.718], [6.113, 2.783, 23.514], [4.135, 6.742, 14.613], [0.865, 0.289, 21.754], [0.866, 5.538, 21.756], [2.613, 2.782, 23.519], [9.616, 6.657, 22.042], [4.356, 8.068, 21.56], [9.539, 1.486, 19.891], [4.363, 5.542, 21.754], [5.216, 1.91, 15.242], [0.386, 5.756, 17.474], [2.342, 8.894, 13.987], [8.032, 0.218, 14.803], [7.573, 3.171, 10.703], [0.749, 4.021, 13.767], [5.212, 2.591, 11.809], [0.295, 6.623, 15.142], [1.283, 10.28, 12.045], [6.222, 0.339, 14.962], [8.1, 3.091, 18.104], [10.514, 7.634, 16.725], [9.337, 10.298, 12.515], [8.147, 2.08, 12.892], [2.597, 4.42, 16.037], [8.974, 3.531, 11.78], [1.398, 2.358, 13.491], [6.37, 0.434, 17.103], [2.665, 2.717, 12.123], [4.265, 3.551, 15.86], [9.055, 0.842, 13.836], [10.076, 4.143, 19.587], [6.698, 1.514, 11.591], [10.472, 2.091, 12.103], [6.035, 5.863, 17.432], [10.511, 1.245, 14.482], [5.422, 4.634, 16.736]]}, "run_times": ["melt and quench of 2 cells with the learned potential PET-MAD, 64 runs (169 atoms): 2,091 to 5,476 s each on 4 vCPUs (AMD EPYC, Intel Xeon).", "r²SCAN relaxation, 128 runs (169 atoms): 141 to 1,250 s each on 16 vCPUs (AMD EPYC, Intel Xeon).", "HSE06 single point, 4 runs (169 atoms): 439 to 1,078 s each on 16 vCPUs (AMD EPYC, Intel Xeon)."]}